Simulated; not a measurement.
{"formula": "Tl3Pb2USe6", "space_group": "C2/m", "property": "effective masses", "method": {"name": "r²SCAN+rVV10 without spin–orbit coupling or phonons, as the bare bands' conductivity masses, averaged over each edge's carriers at 300 K", "program": "The DFT code and BoltzTraP2 26.3.1"}, "notes": ["A carrier's mass is the harmonic mean over directions.", "The distance to the next band is the least at one k-point, among the states within 0.1 eV of the edge.", "The moments are held in their order, which a real crystal may have lost at 300 K. Another order, even of nearly the same energy, can halve or double a heavy mass.", "Values are capped at 50 mₑ. A heavier mass is only rough, and the interpolation's noise can make it far too light.", "In reality an actinide's 5f bands are much changed by spin–orbit coupling and by correlation, which are left out, so the figures for any edge that is made of them are only a rough guide.", "The remaining notes are on the crystal's structure and ground state.", "A partly filled 5f shell has several states in r²SCAN, and a calculation can end in one that is up to 0.1 eV per atom above the lowest, with another gap and another ranking of the magnetic orders.", "The ground state's moments on uranium are the spins alone, without the orbital moments that spin–orbit coupling brings. The real moments on uranium, and their order, may be quite different, or they may vanish.", "r²SCAN puts the filled 5f levels of uranium too high and the empty ones too low, so the real gap may be much wider than r²SCAN's.", "With spin–orbit coupling a gap in r²SCAN+rVV10 is usually too narrow, so it needn't be nearer the real one than the gap without.", "r²SCAN+rVV10 can choose the wrong magnetic order, or give one to a crystal that really has none."], "caution": "Some of these results are doubtful; see the notes after them.", "structure": {"cell": {"a": 7.505, "b": 12.849, "c": 7.85, "beta": 108.04}, "sites": [["Tl", "2a", 0, 0, 0], ["Tl", "4g", 0, 0.3273, 0], ["Pb", "4h", 0, 0.1656, 0.5], ["U", "2d", 0, 0.5, 0.5], ["Se", "4i", 0.2721, 0, 0.7218], ["Se", "8j", 0.2215, 0.3479, 0.7107]], "relaxed_in": "r²SCAN+rVV10", "starting_structure": "a calculated one from the Alexandria database"}, "values": {"electron_mass_mₑ": 5.6, "electron_masses_by_direction_mₑ": {"at 2° from a": 3.1, "along b": 5.0, "at 2° from the normal to the ab plane": "over 50"}, "electron_density_of_states_mass_mₑ": 8.6, "effective_density_of_conduction_states_at_300_K_per_cm3": 6.3e+20, "distance_to_the_next_conduction_band_of_its_spin_eV": 0.01, "hole_mass_mₑ": 2.0, "hole_masses_by_direction_mₑ": {"at 9° from the normal to the bc plane": 1.6, "along b": 2.2, "at 9° from c": 2.6}, "hole_density_of_states_mass_mₑ": 2.3, "effective_density_of_valence_states_at_300_K_per_cm3": 8.8e+19, "distance_to_the_next_valence_band_of_its_spin_eV": 0.0}, "ground_state": {"method": "r²SCAN+rVV10", "program": "dft", "energy_above_hull_meV_per_atom": 0, "magnetic_order": "antiferromagnetic"}, "notes_on_the_results": {"notes": ["Electrons: 3.14 mₑ at 2° from a, 5.05 along b and 64 at 2° from the normal to the ab plane, with a harmonic mean of 5.64. Their density-of-states mass, with all bands and valleys, is 8.57 mₑ. At the edge's own wavevector, the next band of its spin lies 0.12 eV higher. Among the states within 0.1 eV of the edge, that vertical distance falls to about 0.01 eV.", "The magnetic cell is twice as large as the crystal's primitive cell. That folds the bands, so the next band can be the same one, brought from another wavevector.", "A check of the slopes at some points suggests that the interpolation makes the holes about 13% too heavy.", "The remaining notes are on the crystal's structure and ground state.", "The ground state's band edges weren't searched for again with spin–orbit coupling, so its gap with that may be too wide."], "on_the_method": {"known_error": "We have no test on magnets or on bands as narrow as its electrons', whose masses depend strongly on the functional, and whose real carriers often hop as small polarons."}}, "run_times": {"this_property": ["r²SCAN+rVV10 single point with band energies, 5 runs (24 atoms, 54 k-points, spin-polarised): from 2.0 min (bands at 34 k-points) to 12 min (bands at 320 k-points) on 16 vCPUs (Intel Xeon), summing to 37 min.", "BoltzTraP2, band interpolation and Boltzmann transport (24 atoms, 28 bands, 509 irreducible k-points): 14 s on 4 vCPUs (AMD EPYC).", "Together these used 10 vCPU-hours."]}}